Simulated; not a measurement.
{"formula": "LiLuTeS", "space_group": "P3m1", "property": "band gap", "method": {"name": "HSE06, without phonons or spin–orbit coupling, but for the values that name the coupling", "program": "dft", "known_error": "In our tests on 150 semiconductors to which it gave 1 to 4 eV, HSE06 missed the measured gap by 0.3 eV on average, and was up to about 1 eV too narrow in ionic ones."}, "notes": ["HSE06's band edges were sought on its k-mesh, at points where the ground state's bands lie at or near their edges, and where its own levels pointed to a narrower gap. So a place that symmetry doesn't fix is usually taken from those bands, and is only rough.", "The change that spin–orbit coupling makes to the gap is from HSE06 made self-consistent with it.", "In our tests on 16 gaps under 4 eV, HSE06 with the coupling was 0.2 eV narrower than measured on average, and it can be 1 eV narrower in an ionic crystal.", "Coordinates of k are in the reciprocal axes of the conventional cell."], "structure": {"cell": {"a": 4.114, "c": 6.872}, "sites": [["Li", "1a", 0, 0, 0], ["Lu", "1b", "1/3", "2/3", 0.4781], ["Te", "1c", "2/3", "1/3", 0.1997], ["S", "1a", 0, 0, 0.6548]], "relaxed_in": "r²SCAN+rVV10", "starting_structure": "a calculated one, made by putting other elements into a structure from the Materials Project or the Crystallography Open Database and relaxing it with the learned potential PET-OMat"}, "values": {"band_gap_eV": 2.45, "gap_type": "indirect", "valence_top_at": "Γ", "conduction_bottom_at": "near k = (0, 0.43, 0.39)", "least_direct_gap_eV": 3.58, "least_direct_gap_at": "Γ", "band_gap_with_spin_orbit_eV": 2.15, "least_direct_gap_with_spin_orbit_eV": 3.22}, "ground_state": {"method": "r²SCAN+rVV10", "program": "dft", "energy_above_hull_meV_per_atom": 54, "band_gap_eV": 2.01, "band_gap_with_spin_orbit_eV": 1.73, "magnetic_order": "none"}, "run_times": {"this_property": ["HSE06 single point with band energies, 2 runs (4 atoms, bands at 2 k-points): 14 s (48 k-points) and 24 s (144 k-points) on 16 vCPUs (Intel Xeon).", "HSE06+SOC single point with band energies (4 atoms, 48 k-points, bands at 2 k-points): 60 s on 16 vCPUs (Intel Xeon).", "Together these used 26 vCPU-minutes."]}}